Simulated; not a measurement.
{"formula": "K3ScMo3O12", "space_group": "Pca2_1", "property": "Bader charges", "method": {"name": "r²SCAN, with Bader's analysis of the density", "program": "our DFT code", "known_error": "In our tests on over 100 crystals, our DFT code's and VASP's mean charges of an element differed by 0.01 e in the median, and by about 0.3 e at most, in perchlorates, where our DFT code's match a calculation with all the electrons."}, "notes": ["Sites are numbered by element in the order of the structure's list, and are given only where an element's atoms differ by 0.05 e or more.", "A Bader charge is not an oxidation state: in a salt it's usually smaller, and in an alloy it also counts how the atoms share the space.", "Our own script averages the atoms' charges, and gives any maximum of the density on a bond between two like atoms of a non-metal or metalloid to those atoms.", "The remaining notes are on the crystal's structure and ground state.", "In a wide-gap oxide of Ti, V, Nb, Ta, Mo or W, the gap in r²SCAN is typically 0 to 15% below the measured edge of absorption, by our tests."], "caution": "The crystal's structure or ground state is in some doubt; see the notes after the results.", "structure": {"cell": {"a": 10.895, "b": 9.346, "c": 13.682}, "sites": [["K", "4a", 0.0176, 0.0278, 0], ["K", "4a", 0.2237, 0.6815, 0.0143], ["K", "4a", 0.2294, 0.0451, 0.7173], ["Sc", "4a", 0.2615, 0.4342, 0.2658], ["Mo", "4a", 0.0378, 0.7534, 0.7534], ["Mo", "4a", 0.0581, 0.7516, 0.2661], ["Mo", "4a", 0.1695, 0.3166, 0.5129], ["O", "4a", 0.0158, 0.2761, 0.4955], ["O", "4a", 0.0783, 0.8813, 0.1751], ["O", "4a", 0.0692, 0.8998, 0.8279], ["O", "4a", 0.1266, 0.8129, 0.3733], ["O", "4a", 0.1257, 0.2752, 0.2461], ["O", "4a", 0.1034, 0.2745, 0.7859], ["O", "4a", 0.1165, 0.5994, 0.7982], ["O", "4a", 0.0971, 0.7992, 0.6386], ["O", "4a", 0.1317, 0.5905, 0.2276], ["O", "4a", 0.1876, 0.4266, 0.619], ["O", "4a", 0.2242, 0.4249, 0.4139], ["O", "4a", 0.2488, 0.155, 0.5265]], "relaxed_in": "r²SCAN", "starting_structure": "a measured one from the Crystallography Open Database"}, "values": {"mean_charges_e": {"K": 0.89, "Sc": 2.18, "Mo": 2.71, "O": -1.08}, "charges_of_unlike_sites_e": {"O1": -1.01, "O2": -1.05, "O3": -1.02, "O4": -1.03, "O5": -1.15, "O6": -1.14, "O7": -1.11, "O8": -1.05, "O9": -1.12, "O10": -1.13, "O11": -1.14, "O12": -1.05}, "mean_basin_volumes_Å3": {"K": 20.5, "Sc": 8.4, "Mo": 11.3, "O": 18.7}}, "ground_state": {"method": "r²SCAN", "program": "our DFT code", "energy_above_hull_meV_per_atom": 1, "magnetic_order": "none"}, "notes_on_the_results": {"notes": ["The basins leave out 6% of the cell, where the density is under 0.001 electrons per bohr³.", "The remaining notes are on the crystal's structure and ground state.", "The crystal's relaxation moved far from the starting structure."]}, "run_times": {"this_property": ["Our DFT code, r²SCAN single point with Bader charges (76 atoms, 36 k-points): 73 s on 16 vCPUs (AMD EPYC)."]}}